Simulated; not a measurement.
{"formula": "YBi2NiO6", "space_group": "R3", "property": "refractive index and optical absorption", "method": {"name": "r²SCAN+U by independent particles, moved to HSE06's gap, without excitons, local fields, phonons or spin–orbit coupling", "program": "dft", "known_error": "We have no test on magnets, and in our tests on 54 other crystals with direct gaps over 1.2 eV, it missed the refractive index measured below the gap by 3% on average."}, "notes": ["HSE06 can hold up moments and open a false gap in a compound that is really a metal, as many with one d electron or a mixed valence are.", "The onsets share the error of HSE06's gap. In our tests on 44 magnetic insulators of 3d metals, HSE06 missed the measured gap, mostly an edge of absorption, by 0.7 eV on average, and was usually too wide.", "The remaining notes are on the crystal's structure and ground state.", "In our tests on oxides of divalent Mn or Ni, the gap in r²SCAN with a U was mostly too narrow, by up to 1.8 eV.", "r²SCAN+U can choose the wrong magnetic order, or give one to a crystal that really has none."], "caution": "Some of these results are doubtful; see the notes after them.", "values": {"refractive_index_at_long_wavelengths": 2.54, "electronic_permittivity": 6.44, "refractive_index_at_589_nm": 2.63, "birefringence_at_long_wavelengths": 0.055, "birefringence_at_589_nm": 0.008, "abbe_number": null, "onset_of_direct_absorption_at_1_per_μm_eV": 1.24, "onset_above_band_gap_eV": 0.12, "onset_of_direct_absorption_at_10_per_μm_eV": 1.26, "direct_absorption_at_589_nm_per_μm": 8.5, "efficiency_of_an_ideal_solar_cell_0.5_μm_thick_by_direct_absorption_percent": 23.2}, "structure": {"cell": {"a": 5.719, "c": 14.776}, "sites": [["Y", "3a", 0, 0, 0], ["Bi", "3a", 0, 0, 0.2144], ["Bi", "3a", 0, 0, 0.7256], ["Ni", "3a", 0, 0, 0.5113], ["O", "9b", 0.0155, 0.726, 0.6058], ["O", "9b", 0.0207, 0.4038, 0.778]], "relaxed_in": "r²SCAN+U (U = 2.4 eV on Ni)", "starting_structure": "a calculated one from the Alexandria database"}, "ground_state": {"method": "r²SCAN+U", "program": "dft", "energy_above_hull_meV_per_atom": 143, "magnetic_order": "antiferromagnetic", "kind_of_order_is_decided_in_this_method": false}, "notes_on_the_results": {"notes": ["Every transition is moved up by 0.65 eV, which makes the least direct gap 1.24 eV, as in HSE06. The band gap in HSE06 is 1.12 eV, and without phonons nothing is absorbed between the two.", "The transition across r²SCAN+U's least direct gap is forbidden or nearly so: its Kane energy 2|p|²/m is under 0.01 eV. No transition at that point up to 3.0 eV higher has a mean Kane energy of 1 eV. But absorption is strong just above that gap, so the transition across the least direct gap doesn't describe the edge.", "Up to 8 eV, the mean ε₂, smoothed by 0.1 eV, has 5 peaks, of which the lowest in energy and the most prominent are 3.7 at 1.5 eV, 3.0 at 3.5 eV, 5.8 at 5.4 eV and 6.9 at 7.2 eV.", "Light of 589 nm lies above the direct gap, so the index there is the real part of a complex one, which we haven't tested and which can change fast with the wavelength. The mean index rises by 0.1197 from 656 to 486 nm, for an Abbe number of 13.3, which doesn't count, since the crystal absorbs at or near those wavelengths.", "Sunlight (AM1.5G) offers 43.8 mA/cm² above the band gap of 1.12 eV, of which a film 500 nm thick on a mirror, with no reflection at its front, absorbs 30.8 by direct transitions. With only the radiative loss of a perfect absorber with that gap, a film's efficiency would be 23.2%. That is as uncertain as the absorption near the edge.", "The shift exceeds the gap that it corrects, so the strength of the absorption near the edge is uncertain. Where that absorption is strong, the index is uncertain too, even at long wavelengths. In a magnet one shift for all transitions is crude, and those within an ion's own shell, which colour many such crystals, are missing. If p, d or f levels of Bi form a band edge, spin–orbit coupling mixes them, which can brighten a weak or forbidden transition, though not one that parity forbids.", "The remaining notes are on the crystal's structure and ground state.", "The magnetic order is undecided, since the lowest states are too close to rank with confidence.", "The gap depends on the order: in r²SCAN+U and on the same k-points, another state, with a net moment of 3.0 μB per formula unit, has a gap that is 0.06 eV narrower."]}, "run_times": {"this_property": ["HSE06 single point with band energies (20 atoms, 32 k-points, bands at 2 k-points, spin-polarised): 1.9 min on 16 vCPUs (AMD EPYC).", "r²SCAN+U single point with independent-particle optics (20 atoms, 196 k-points, 175 bands, k·p interpolation between the k-points, spin-polarised): 48 s on 16 vCPUs (AMD EPYC).", "r²SCAN+U single point with independent-particle optics (20 atoms, 196 k-points, 1 k-point for the optics, 46 empty bands, spin-polarised): 68 s on 16 vCPUs (AMD EPYC).", "Together these used 61 vCPU-minutes."]}}